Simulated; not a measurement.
{"formula": "FeZrTe", "space_group": "F-43m", "property": "Raman spectrum", "method": {"name": "harmonic modes at Γ, from force constants, Born charges and Raman tensors by perturbation theory in r²SCAN, with Placzek's formula for a powder's areas at 532 nm and 300 K, off resonance", "program": "The DFT code, with our own scripts for the modes, their symmetries and their areas", "known_error": "In our tests on 40 insulators, half of 110 measured Raman lines were met within 1.4%, and nine in ten within 7%; the line of largest area was the one that is measured strongest in 8 of 10 crystals (whose spectra we took from memory), and no efficiency was set against a measured one."}, "notes": ["Strongest means of largest area. Widths aren't calculated, and a narrow line may stand taller.", "Stability away from Γ wasn't calculated.", "The values leave out spin–orbit coupling.", "The remaining notes are on the crystal's structure and ground state.", "The gap in r²SCAN is typically 20 to 30% too narrow, by our tests.", "r²SCAN puts the magnetic metals Cr, Fe and Co too low in energy beside many of their compounds, so this crystal's energy above the hull may be too high."], "caution": "Some of these results are doubtful; see the notes after them.", "values": {"lines_allowed_by_symmetry": 2, "strongest_line_cm-1": 237, "strongest_line_percent_of_area": 77, "strongest_line_efficiency_1e-9_per_cm_per_sr": 8600, "total_efficiency_1e-9_per_cm_per_sr": 11000, "lines": [{"frequency_cm-1": 200, "symmetry": "T2", "area_percent_of_strongest": 29, "kinetic_energy_and_motion": "Te 53%, Zr 36%"}, {"frequency_cm-1": 237, "symmetry": "T2", "area_percent_of_strongest": 100, "kinetic_energy_and_motion": "Fe 69%, Zr 31%"}], "optical_modes_by_where_symmetry_allows_them": {"Raman and infrared": "2T2"}, "mean_electronic_permittivity": 18.62}, "structure": {"cell": {"a": 6.056}, "sites": [["Fe", "4a", 0, 0, 0], ["Zr", "4c", 0.25, 0.25, 0.25], ["Te", "4d", 0.75, 0.75, 0.75]], "relaxed_in": "r²SCAN", "starting_structure": "a calculated one from the Alexandria database"}, "ground_state": {"method": "r²SCAN", "program": "dft", "energy_above_hull_meV_per_atom": 250, "magnetic_order": "none"}, "notes_on_the_results": {"notes": ["With a least direct gap of only 1.92 eV in r²SCAN, the Raman strengths are rough, and in our test a gap of 1.2 eV gave ZnO the wrong strongest line. They grow fast as a gap narrows, so any error in the gap shows in them, and a laser of 2.33 eV that is near the real gap, or above it, gives other strengths, by resonance.", "Polar modes are given at their transverse frequencies, with only the Raman area that is scattered within about 15 cm⁻¹ of those. Their longitudinal and oblique waves scatter at other frequencies, up to 318 cm⁻¹, and are left out of the lines, the total and the shares."]}, "run_times": {"this_property": ["r²SCAN DFPT Γ-point phonons, permittivity and Born charges with their ground state (3 atoms, 7×7×7 k-mesh, further k-points of its own for the field's response): 30 s on 4 vCPUs (Intel Xeon).", "r²SCAN DFPT Raman tensors and χ⁽²⁾ with their ground state (3 atoms, 6×6×6 k-mesh, further k-points of its own for the field's response): 22 s on 16 vCPUs (Intel Xeon).", "Together these used 7.9 vCPU-minutes."]}}